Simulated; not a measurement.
{"material": "Sb(0001) on TiSi₂(010) (C49 structure)", "family": "metal films on silicides and a germanide", "design": {"metal": "Sb(0001)", "substrate": "C49-TiSi2(010)"}, "interface": "Sb(0001) on TiSi₂(010) (C49 structure)", "metal_structure": "α-arsenic", "model": "A clean film on a clean face, at 0 K. It is strained to a common cell with at least six of its atoms to a layer, and never to a smaller one or a multiple of that, even where the two lattices match, so it usually meets the face at many different sites. The work of adhesion is the work to part them, or twice the metal's surface energy if that is less. The contact angle follows from it by the Young–Dupré equation.", "method": "r²SCAN+rVV10 with PAW at 450 eV, in the DFT code. The learned potential PET-MAD searched for the face's reconstruction and the film's placing, and DFT relaxed the lowest that it found, with the ceramic's lower half held and the film's outer layers rigid. There is no dipole correction. Each material's crystal and surface energy, and an insulator's band edges, were calculated once beforehand, and aren't among this design's timed runs.", "check_against_measurements": {"summary": "No measurement of wetting was found for these crystals, so the values are unchecked. On insulating oxides and halides, the same method's changes were 0.73 J/m² off, against 0.84 for predicting none.", "properties": {}}, "work_of_adhesion_J_per_m2": 0.6, "work_to_part_J_per_m2": 0.98, "work_to_part_before_sides_relax_J_per_m2": 1.11, "work_to_part_by_PET_MAD_J_per_m2": 0.73, "given_back_as_sides_relax_J_per_m2": {"film": 0.1, "ceramic": 0.04}, "contact_angle_degrees": 0, "metal_surface_energy_J_per_m2": 0.3, "ceramic_surface_energy_mean_of_both_faces_J_per_m2": 2.02, "first_layer_above_highest_ceramic_atom_angstrom": 2.12, "first_layer_to_nearest_ceramic_atom": {"Sb–Si": {"least_angstrom": 2.67, "mean_angstrom": 3.09, "film_atoms": 7, "film_atoms_near_the_least": 3, "near_means_within_angstrom": 0.35}, "Sb–Ti": {"least_angstrom": 2.85, "mean_angstrom": 2.95, "film_atoms": 7, "film_atoms_near_the_least": 6, "near_means_within_angstrom": 0.35}}, "in_the_top_angstrom_of_a_cell_of_the_bare_face": "1 Si and 1 Ti", "area_angstrom2": 112.9, "film_principal_strains": [0.0573, -0.0595], "angle_as_laid_between_film_shortest_in_plane_bond_and_face_shortest_repeat_degrees": 0.0, "k_mesh": [3, 2, 1], "crystals": ["TiSi₂ is indexed in Cmcm, with a = 3.521 Å, b = 13.469 Å, c = 3.562 Å, as DFT relaxed it. It started from the Materials Project's entry mp-1077503, which PET-MAD relaxed first.", "Sb is indexed in R-3m, with a = 4.328 Å, c = 11.344 Å, as DFT relaxed it. It started from the Crystallography Open Database's entry 9009655, which PET-MAD relaxed first."], "structure_relaxed_by_PET_MAD": {"cell_angstrom": [[-7.043, 3.562, 0.0], [-3.521, -14.25, 0.0], [0.0, 0.0, 34.149]], "elements": ["Si", "Si", "Si", "Si", "Si", "Si", "Si", "Si", "Si", "Ti", "Ti", "Ti", "Ti", "Ti", "Ti", "Ti", "Ti", "Ti", "Si", "Si", "Si", "Si", "Si", "Si", "Si", "Si", "Si", "Si", "Si", "Si", "Si", "Si", "Si", "Si", "Si", "Si", "Ti", "Ti", "Ti", "Ti", "Ti", "Ti", "Ti", "Ti", "Ti", "Si", "Si", "Si", "Si", "Si", "Si", "Si", "Si", "Si", "Si", "Si", "Si", "Si", "Si", "Si", "Si", "Si", "Si", "Ti", "Ti", "Ti", "Ti", "Ti", "Ti", "Ti", "Ti", "Ti", "Si", "Si", "Si", "Si", "Si", "Si", "Si", "Si", "Si", "Si", "Si", "Si", "Si", "Si", "Si", "Si", "Si", "Si", "Ti", "Ti", "Ti", "Ti", "Ti", "Ti", "Ti", "Ti", "Ti", "Si", "Si", "Si", "Si", "Si", "Si", "Si", "Si", "Si", "Sb", "Sb", "Sb", "Sb", "Sb", "Sb", "Sb", "Sb", "Sb", "Sb", "Sb", "Sb", "Sb", "Sb", "Sb", "Sb", "Sb", "Sb", "Sb", "Sb", "Sb", "Sb", "Sb", "Sb", "Sb", "Sb", "Sb", "Sb", "Sb", "Sb", "Sb", "Sb", "Sb", "Sb", "Sb", "Sb", "Sb", "Sb", "Sb", "Sb", "Sb", "Sb"], "positions_angstrom": [[-7.048, -9.802, 5.5], [-7.048, -6.239, 5.5], [-7.048, -2.677, 5.5], [-7.048, 0.886, 5.5], [-3.527, -9.802, 5.5], [-3.527, -6.239, 5.5], [-3.527, -2.677, 5.5], [-3.527, 0.886, 5.5], [-3.527, -13.364, 5.5], [-5.286, -8.02, 5.985], [-5.286, -4.457, 5.985], [-5.286, -0.895, 5.985], [-5.286, 2.667, 5.985], [-8.808, -4.457, 5.985], [-1.765, -4.457, 5.985], [-1.765, -0.895, 5.985], [-5.286, -11.582, 5.985], [-8.808, -8.02, 5.985], [-5.285, -9.799, 7.952], [-5.285, -6.236, 7.952], [-5.285, -2.674, 7.952], [-5.285, 0.888, 7.952], [-8.806, -6.236, 7.952], [-1.764, -6.236, 7.952], [-1.764, -2.674, 7.952], [-1.764, 0.888, 7.952], [-8.806, -9.799, 7.952], [-7.046, -8.017, 7.958], [-7.046, -4.455, 7.958], [-7.046, -0.893, 7.958], [-7.046, 2.67, 7.958], [-3.524, -8.017, 7.958], [-3.524, -4.455, 7.958], [-3.524, -0.893, 7.958], [-7.046, -11.58, 7.958], [-3.524, -11.58, 7.958], [-7.044, -9.797, 9.954], [-7.044, -6.235, 9.954], [-7.044, -2.673, 9.954], [-7.044, 0.89, 9.954], [-3.522, -9.797, 9.954], [-3.522, -6.235, 9.954], [-3.522, -2.673, 9.954], [-3.522, 0.89, 9.954], [-3.522, -13.36, 9.954], [-5.282, -8.015, 10.545], [-5.282, -4.453, 10.545], [-5.282, -0.891, 10.545], [-5.282, 2.672, 10.545], [-8.804, -4.453, 10.545], [-1.761, -4.453, 10.545], [-1.761, -0.891, 10.545], [-5.282, -11.578, 10.545], [-8.804, -8.015, 10.545], [-5.281, -9.796, 12.134], [-5.281, -6.235, 12.125], [-5.28, -2.673, 12.135], [-5.282, 0.891, 12.125], [-8.805, -6.234, 12.128], [-1.753, -6.235, 12.131], [-1.764, -2.672, 12.132], [-1.757, 0.889, 12.128], [-8.8, -9.799, 12.133], [-7.041, -8.01, 12.741], [-7.039, -4.463, 12.741], [-7.037, -0.886, 12.739], [-7.041, 2.666, 12.74], [-3.518, -8.009, 12.739], [-3.521, -4.461, 12.738], [-3.522, -0.881, 12.744], [-7.04, -11.586, 12.735], [-3.518, -11.58, 12.734], [-7.039, -9.794, 14.73], [-7.043, -6.226, 14.74], [-7.036, -2.667, 14.723], [-7.044, 0.903, 14.733], [-3.517, -9.787, 14.716], [-3.517, -6.228, 14.739], [-3.523, -2.667, 14.722], [-3.52, 0.904, 14.741], [-3.52, -13.355, 14.722], [-5.28, -8.007, 14.745], [-5.279, -4.448, 14.752], [-5.282, -0.88, 14.754], [-5.28, 2.68, 14.744], [-8.8, -4.446, 14.745], [-1.759, -4.444, 14.741], [-1.763, -0.88, 14.745], [-5.278, -11.567, 14.742], [-8.804, -8.012, 14.746], [-5.277, -9.782, 16.688], [-5.283, -6.231, 16.775], [-5.276, -2.678, 16.705], [-5.289, 0.927, 16.773], [-8.827, -6.219, 16.741], [-1.727, -6.232, 16.712], [-1.793, -2.656, 16.706], [-1.745, 0.906, 16.746], [-8.796, -9.813, 16.7], [-7.065, -8.017, 17.291], [-7.048, -4.481, 17.363], [-7.043, -0.863, 17.195], [-7.067, 2.663, 17.271], [-3.519, -7.999, 17.249], [-3.491, -4.484, 17.284], [-3.542, -0.865, 17.265], [-7.016, -11.59, 17.457], [-3.507, -11.578, 17.163], [-7.621, -2.556, 19.444], [-10.001, 1.038, 19.456], [-9.484, -6.084, 19.552], [-12.105, -2.581, 19.603], [-11.65, -9.68, 19.532], [-14.113, -6.132, 19.434], [-9.023, -13.217, 19.617], [-12.256, -0.067, 20.967], [-7.692, -0.117, 21.114], [-7.247, -7.201, 21.175], [-9.805, -3.652, 21.116], [-9.344, -10.758, 21.061], [-11.682, -7.22, 21.051], [-13.808, -10.781, 21.151], [-10.123, -1.12, 23.358], [-5.596, -1.12, 23.358], [-12.135, -4.683, 23.358], [-7.608, -4.683, 23.358], [-14.148, -8.245, 23.358], [-9.62, -8.245, 23.358], [-11.632, -11.808, 23.358], [-7.776, -2.308, 24.868], [-10.291, 1.254, 24.868], [-9.788, -5.87, 24.868], [-12.303, -2.308, 24.868], [-11.8, -9.433, 24.868], [-14.315, -5.87, 24.868], [-9.285, -12.995, 24.868], [-12.471, 0.067, 27.139], [-7.943, 0.067, 27.139], [-7.44, -7.058, 27.139], [-9.956, -3.495, 27.139], [-9.452, -10.62, 27.139], [-11.968, -7.058, 27.139], [-13.98, -10.62, 27.139], [-10.123, -1.12, 28.649], [-5.596, -1.12, 28.649], [-12.135, -4.683, 28.649], [-7.608, -4.683, 28.649], [-14.148, -8.245, 28.649], [-9.62, -8.245, 28.649], [-11.632, -11.808, 28.649]]}, "structure_relaxed_by_DFT": {"cell_angstrom": [[-7.043, 3.562, 0.0], [-3.521, -14.25, 0.0], [0.0, 0.0, 34.149]], "elements": ["Si", "Si", "Si", "Si", "Si", "Si", "Si", "Si", "Si", "Ti", "Ti", "Ti", "Ti", "Ti", "Ti", "Ti", "Ti", "Ti", "Si", "Si", "Si", "Si", "Si", "Si", "Si", "Si", "Si", "Si", "Si", "Si", "Si", "Si", "Si", "Si", "Si", "Si", "Ti", "Ti", "Ti", "Ti", "Ti", "Ti", "Ti", "Ti", "Ti", "Si", "Si", "Si", "Si", "Si", "Si", "Si", "Si", "Si", "Si", "Si", "Si", "Si", "Si", "Si", "Si", "Si", "Si", "Ti", "Ti", "Ti", "Ti", "Ti", "Ti", "Ti", "Ti", "Ti", "Si", "Si", "Si", "Si", "Si", "Si", "Si", "Si", "Si", "Si", "Si", "Si", "Si", "Si", "Si", "Si", "Si", "Si", "Ti", "Ti", "Ti", "Ti", "Ti", "Ti", "Ti", "Ti", "Ti", "Si", "Si", "Si", "Si", "Si", "Si", "Si", "Si", "Si", "Sb", "Sb", "Sb", "Sb", "Sb", "Sb", "Sb", "Sb", "Sb", "Sb", "Sb", "Sb", "Sb", "Sb", "Sb", "Sb", "Sb", "Sb", "Sb", "Sb", "Sb", "Sb", "Sb", "Sb", "Sb", "Sb", "Sb", "Sb", "Sb", "Sb", "Sb", "Sb", "Sb", "Sb", "Sb", "Sb", "Sb", "Sb", "Sb", "Sb", "Sb", "Sb"], "positions_angstrom": [[-7.048, -9.802, 5.5], [-7.048, -6.239, 5.5], [-7.048, -2.677, 5.5], [-7.048, 0.886, 5.5], [-3.527, -9.802, 5.5], [-3.527, -6.239, 5.5], [-3.527, -2.677, 5.5], [-3.527, 0.886, 5.5], [-3.527, -13.364, 5.5], [-5.286, -8.02, 5.985], [-5.286, -4.457, 5.985], [-5.286, -0.895, 5.985], [-5.286, 2.667, 5.985], [-8.808, -4.457, 5.985], [-1.765, -4.457, 5.985], [-1.765, -0.895, 5.985], [-5.286, -11.582, 5.985], [-8.808, -8.02, 5.985], [-5.285, -9.799, 7.952], [-5.285, -6.236, 7.952], [-5.285, -2.674, 7.952], [-5.285, 0.888, 7.952], [-8.806, -6.236, 7.952], [-1.764, -6.236, 7.952], [-1.764, -2.674, 7.952], [-1.764, 0.888, 7.952], [-8.806, -9.799, 7.952], [-7.046, -8.017, 7.958], [-7.046, -4.455, 7.958], [-7.046, -0.893, 7.958], [-7.046, 2.67, 7.958], [-3.524, -8.017, 7.958], [-3.524, -4.455, 7.958], [-3.524, -0.893, 7.958], [-7.046, -11.58, 7.958], [-3.524, -11.58, 7.958], [-7.044, -9.797, 9.954], [-7.044, -6.235, 9.954], [-7.044, -2.673, 9.954], [-7.044, 0.89, 9.954], [-3.522, -9.797, 9.954], [-3.522, -6.235, 9.954], [-3.522, -2.673, 9.954], [-3.522, 0.89, 9.954], [-3.522, -13.36, 9.954], [-5.282, -8.015, 10.545], [-5.282, -4.453, 10.545], [-5.282, -0.891, 10.545], [-5.282, 2.672, 10.545], [-8.804, -4.453, 10.545], [-1.761, -4.453, 10.545], [-1.761, -0.891, 10.545], [-5.282, -11.578, 10.545], [-8.804, -8.015, 10.545], [-5.284, -9.793, 12.132], [-5.283, -6.23, 12.126], [-5.285, -2.669, 12.133], [-5.286, 0.893, 12.125], [-8.809, -6.231, 12.126], [-1.761, -6.232, 12.127], [-1.765, -2.668, 12.128], [-1.761, 0.892, 12.126], [-8.806, -9.796, 12.131], [-7.046, -8.003, 12.702], [-7.046, -4.459, 12.71], [-7.047, -0.883, 12.704], [-7.046, 2.668, 12.71], [-3.522, -8.004, 12.705], [-3.524, -4.451, 12.705], [-3.525, -0.875, 12.711], [-7.046, -11.581, 12.704], [-3.525, -11.576, 12.696], [-7.045, -9.788, 14.723], [-7.047, -6.228, 14.732], [-7.047, -2.662, 14.721], [-7.044, 0.897, 14.727], [-3.52, -9.789, 14.704], [-3.526, -6.224, 14.724], [-3.525, -2.664, 14.716], [-3.527, 0.902, 14.734], [-3.528, -13.351, 14.711], [-5.285, -8.01, 14.716], [-5.286, -4.445, 14.72], [-5.286, -0.889, 14.724], [-5.284, 2.681, 14.722], [-8.806, -4.445, 14.725], [-1.765, -4.445, 14.72], [-1.765, -0.882, 14.722], [-5.284, -11.566, 14.713], [-8.808, -8.014, 14.712], [-5.283, -9.778, 16.623], [-5.288, -6.224, 16.745], [-5.282, -2.666, 16.635], [-5.299, 0.908, 16.746], [-8.83, -6.22, 16.715], [-1.722, -6.215, 16.675], [-1.81, -2.649, 16.688], [-1.739, 0.914, 16.718], [-8.796, -9.787, 16.635], [-7.054, -8.032, 17.263], [-7.056, -4.459, 17.332], [-7.049, -0.874, 17.2], [-7.045, 2.687, 17.156], [-3.514, -7.981, 17.101], [-3.511, -4.468, 17.227], [-3.534, -0.859, 17.163], [-7.038, -11.583, 17.385], [-3.52, -11.558, 17.109], [-7.642, -2.64, 19.433], [-9.822, 0.966, 19.471], [-9.359, -6.148, 19.561], [-12.149, -2.631, 19.59], [-11.754, -9.692, 19.55], [-14.12, -6.206, 19.339], [-9.012, -13.262, 19.594], [-12.128, -0.08, 20.873], [-7.65, -0.158, 21.119], [-7.234, -7.264, 21.192], [-9.834, -3.695, 21.052], [-9.405, -10.768, 20.975], [-11.611, -7.211, 20.988], [-13.841, -10.817, 21.138], [-10.125, -1.187, 23.275], [-5.597, -1.187, 23.275], [-12.137, -4.75, 23.275], [-7.609, -4.75, 23.275], [-14.149, -8.312, 23.275], [-9.622, -8.312, 23.275], [-11.634, -11.874, 23.275], [-7.777, -2.375, 24.785], [-10.292, 1.188, 24.785], [-9.789, -5.937, 24.785], [-12.305, -2.375, 24.785], [-11.802, -9.5, 24.785], [-14.317, -5.937, 24.785], [-9.286, -13.062, 24.785], [-12.472, 0.0, 27.056], [-7.945, 0.0, 27.056], [-7.442, -7.125, 27.056], [-9.957, -3.562, 27.056], [-9.454, -10.687, 27.056], [-11.969, -7.125, 27.056], [-13.982, -10.687, 27.056], [-10.125, -1.187, 28.567], [-5.597, -1.187, 28.567], [-12.137, -4.75, 28.567], [-7.609, -4.75, 28.567], [-14.149, -8.312, 28.567], [-9.622, -8.312, 28.567], [-11.634, -11.874, 28.567]]}, "work_of_adhesion_is_capped": "The calculated work to part is larger than the metal's own work of cohesion, so the work of adhesion is the latter. The work to part is the interface's, and a margin of under about 0.1 J/m² doesn't settle which would break first.", "notes_on_the_results": {"warnings": ["The ceramic's top, from which the height is taken, is at its highest Si, and 0.20 Å above the bare face's. Of the atoms in its outer 1 Å, 2 of 9 Si have risen by 0.15 to 0.20 Å. The rest have kept their heights within 0.1 Å."]}, "run_times": ["search of a film's placings with PET-MAD (150 atoms): 82 s on 16 vCPUs (AMD EPYC).", "r²SCAN+rVV10 relaxation of a slab, 5 runs (42 to 150 atoms): 97 to 323 s each on 16 vCPUs (AMD EPYC)."]}